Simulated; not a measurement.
{"material": "amorphous Ti₄₈Al₄₀Hf₁₂ oxide", "nominal_atomic_percent": {"Al": 14.29, "Hf": 4.29, "O": 64.29, "Ti": 17.14}, "how_its_cells_were_made": "The learned potential PET-MAD-S 1.6 cooled 6 melts of about 98 atoms (starting temperature 2900 to 3600 K) at 64 to 80 K/ps, with its pressure corrected to DFT's, to 45% of their starting temperature, and then to 300 K in a few ps. VASP, in r²SCAN+rVV10 without spin, then relaxed each glass's atoms and volume at 0 K. Springs kept the hot anions from pairing. So fast a quench leaves more disorder than a real glass has, and the composition may really crystallise or unmix.", "cell": "Number 5 of 6. One cell's values scatter about the glass's.", "atoms_in_the_cell": {"Al": 14, "Hf": 4, "O": 63, "Ti": 17}, "structure": {"method": "A learned potential's quench, last relaxed in r²SCAN+rVV10 by our DFT code.", "cubic_cell_side_angstrom": 10.293, "positions_angstrom": {"Al": [[4.79, 2.88, 1.99], [6.21, 1.77, 6.93], [4.48, 10.25, 1.34], [1.14, 7.36, 7.9], [8.15, 4.02, 8.15], [9.46, 9.1, 4.27], [2.79, 2.25, 6.49], [7.81, 6.81, 4.09], [0.02, 1.72, 4.81], [8.07, 3.79, 4.95], [6.21, 1.35, 4.27], [6.34, 5.11, 2.5], [2.96, 1.63, 3.66], [2.68, 7.86, 0.53]], "Hf": [[2.57, 9.15, 5.74], [0.59, 5.03, 1.1], [8.4, 2.46, 2.01], [0.56, 4.21, 6.97]], "O": [[6.6, 3.22, 8.04], [9.63, 7.18, 3.5], [0.89, 2.35, 6.21], [2.29, 6.07, 0.31], [6.1, 6.82, 3.37], [5.13, 9.33, 2.86], [0.44, 8.48, 5.35], [9.74, 7.83, 7.74], [6.56, 3.27, 1.99], [7.8, 9.08, 6.87], [7.98, 5.7, 8.66], [9.3, 9.64, 0.09], [7.73, 8.66, 4.16], [2.95, 0.29, 2.33], [2.87, 3.22, 4.73], [6.88, 2.57, 5.37], [9.28, 0.59, 8.26], [1.41, 5.43, 2.89], [6.38, 0.43, 8.2], [6.59, 5.74, 0.86], [9.17, 2.78, 3.98], [8.82, 4.08, 6.5], [4.05, 5.86, 8.24], [5.91, 0.36, 5.68], [1.32, 9.72, 7.37], [8.05, 6.56, 5.83], [9.44, 0.29, 5.35], [4.48, 1.65, 0.67], [1.53, 3.64, 10.15], [5.28, 5.03, 6.27], [1.91, 8.18, 9.22], [4.66, 4.59, 2.65], [2.47, 7.28, 6.69], [9.76, 6.64, 0.49], [2.6, 3.93, 7.34], [7.34, 8.18, 9.33], [5.88, 7.43, 7.23], [8.08, 1.62, 0.04], [1.6, 0.74, 10.28], [7.88, 7.96, 1.61], [2.96, 0.78, 5.35], [4.78, 1.79, 3.42], [2.88, 3.0, 2.14], [2.42, 8.13, 3.96], [2.77, 1.53, 8.38], [0.7, 5.52, 5.5], [9.82, 9.75, 2.69], [9.17, 4.15, 1.35], [7.34, 0.78, 3.03], [3.6, 6.01, 4.56], [3.8, 7.32, 1.83], [1.16, 1.29, 3.57], [1.32, 8.65, 1.42], [3.71, 9.31, 0.05], [0.97, 5.64, 8.37], [7.67, 5.01, 3.74], [6.31, 10.0, 0.76], [3.97, 9.54, 7.55], [10.21, 1.71, 1.32], [4.54, 8.32, 5.42], [4.01, 3.71, 9.52], [4.57, 2.43, 6.84], [9.64, 3.25, 8.76]], "Ti": [[9.68, 9.64, 7.02], [7.44, 10.08, 9.65], [7.87, 7.26, 7.41], [2.66, 9.93, 8.82], [7.81, 6.67, 0.07], [4.84, 4.03, 7.71], [9.84, 1.64, 9.73], [5.73, 9.27, 6.87], [4.31, 6.59, 6.43], [3.02, 4.53, 3.53], [0.99, 6.84, 4.31], [6.92, 9.27, 2.58], [2.66, 5.03, 9.14], [4.31, 7.55, 3.45], [9.75, 8.41, 1.29], [1.15, 0.31, 1.91], [2.88, 2.3, 10.14]]}}, "density": {"method": "The volume that VASP's r²SCAN+rVV10 gave after the learned potential's quench.", "known_error": "It was 4% from the measured density (root mean square) in 45 oxide glasses and dense films.", "g_per_cm3": 4.44}, "thermal_conductivity": {"method": "Calculated by the harmonic theory of Allen and Feldman, in r²SCAN+rVV10 without spin, by our plane-wave PAW DFT code. That relaxed the cell's atoms again at its volume, to 0.003 eV/Å, and found its force constants by perturbation theory, at 500 eV and Γ. They were interpolated to 4×4×4 wavevectors, with the long-ranged forces of the Born charges. A mode's diffusivity sums its couplings to the others by the heat flux, and we gave that sum's delta function a Gaussian's standard deviation of 1.4 meV, which is four spacings of the lower half of the modes. The modes have Bose–Einstein statistics, and the structure is frozen at every temperature. Anharmonicity, the long free paths of sound waves, any electrons' heat and a film's interfaces are left out.", "known_error": "It usually reads low, and it failed its check on films. For about 55 bulk oxide glasses at room temperature, it gave a median 0.8 of the measured value, and 0.65 to 1.1 for eight in ten. About a quarter of those were measured as diffusivities, which we multiplied by our own heat capacities. For 19 oxide and nitride films the median was 0.8 too, but that range was 0.5 to 1.6, and it predicted the changes between one laboratory's films no better than assuming none. In–Zn and In–Ga–Zn oxides read 0.45 to 0.75, and no oxide of Hf or Zr could be checked. Other temperatures are nearly unchecked, and the cold values can be much lower still, as Si₃N₄'s was at 100 K.", "at_300_k_w_per_m_k": 1.18, "along_x_y_and_z_at_300_k_w_per_m_k": [1.16, 1.26, 1.1], "by_temperature_w_per_m_k": {"100 K": 0.46, "150 K": 0.721, "200 K": 0.922, "250 K": 1.07, "300 K": 1.18, "400 K": 1.31, "500 K": 1.39, "600 K": 1.44}}, "dielectric_response": {"method": "Perturbation theory in r²SCAN+rVV10 by our DFT code, on a shifted 2×2×2 mesh, with the ions' part from the harmonic modes at Γ. One soft mode can dominate that part in a cell.", "known_error": "These weren't themselves checked against measurements. In 356 oxide cells both constants were a median 2% above those of a method in VASP, whose static constant erred by about 25% against measured oxides. That one was 1.6 to 1.8 times too high for five of nine films with much La or Zr, and only 0.4 to 0.6 of the four highest measured constants, those of Nb₂O₅, SrTa₂O₆, LaLuO₃ and a bismuth borate.", "electronic_dielectric_constant": 4.35, "static_dielectric_constant": 19.6, "mean_born_charges_e": {"Al": 3.2, "Hf": 5.09, "O": -2.31, "Ti": 4.73}}, "run_times": ["r²SCAN+rVV10 relaxation, perturbation theory with a field and Allen–Feldman sums in our DFT code (98 atoms): 498 s on 16 vCPUs (AMD EPYC)."]}